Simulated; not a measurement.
{"formula": "LaMgIr", "space_group": "Pnma", "property": "orbital make-up of the electronic states", "method": {"name": "r²SCAN, with Löwdin's projections of the states", "program": "our DFT code", "known_error": "In our tests on 61 crystals, our DFT code and VASP agreed within 0.05 eV on a centre and 1 point on a share nine times in ten, but another choice of orbitals often changes a share by 10 to 60% of itself, and typically moves a centre by 0.1 eV, or by 0.3 for an early metal's d and 0.7 for a metal's p."}, "notes": ["Our DFT code projects the states on free atoms' orbitals, made orthogonal by Löwdin's method, and our own script averages over energy, so counts and shares are approximate.", "A shell's centre is the mean energy of the middle 80% of its filled states, over all its element's atoms, and its marks are the means around their 10% and 90% points. Its count includes its share of the bonds, so a formally empty shell has one too.", "Energies are from the Fermi level, and states are counted down to −12 eV, or −17 for La 5d. A shell may have gaps between its marks, so its centre is a mean and needn't be a level. Weight in a distant band can pull a mark far out, and the centre too.", "Densities of states are of both spins, and are converged to about 5%, except beside narrow peaks and in dips. Those at the Fermi level are averaged over about 0.1 eV, so beside a steep edge they take in its tail.", "The rest of the states lies in shells that aren't named, such as most elements' outer s, or in no orbital, as between the atoms. Most metals' empty p shells aren't projected on, so their neighbours' counts and shares take in part of that weight.", "The d shell of La is wide enough to take in part of the neighbours' states, so its weight in the filled states and at the Fermi level can be too high.", "The f shell of La is empty in the free atom, so its count is mixed in from other states, and its weight in the filled states and at the Fermi level depends much on the projection.", "These states are calculated without spin–orbit coupling, which would split Ir 5d."], "values": {"filled_shells": {"La 5d": {"electrons_per_atom": 2.4, "centre_eV": -2.5, "lower_mark_eV": -4.3, "upper_mark_eV": -0.5}, "La 4f": {"electrons_per_atom": 0.2, "centre_eV": -1.85, "lower_mark_eV": -3.0, "upper_mark_eV": -0.3}, "Ir 5d": {"electrons_per_atom": 8.3, "centre_eV": -2.32, "lower_mark_eV": -3.2, "upper_mark_eV": -1.6}}, "states_at_the_fermi_level_per_eV_per_atom": 0.49, "mean_states_per_eV_per_atom_in_ranges_from_the_fermi_level": {"−1.5 to 0 eV": 0.42, "−0.3 to 0 eV": 0.45, "0 to 0.3 eV": 0.53, "0 to 1.5 eV": 0.67}, "shares_at_the_fermi_level_percent": {"La 5d": 44, "Ir 5d": 16, "La 4f": 5, "the rest": 35}, "states_at_the_fermi_level_per_eV_per_atom_of_its_element": {"La 5d": 0.64, "La 4f": 0.077, "Ir 5d": 0.23}}, "structure": {"cell": {"a": 7.289, "b": 4.203, "c": 8.774}, "sites": [["La", "4c", 0.0345, 0.25, 0.1797], ["Mg", "4c", 0.132, 0.25, 0.556], ["Ir", "4c", 0.2556, 0.25, 0.8712]], "relaxed_in": "r²SCAN", "starting_structure": "a calculated one from the Open Quantum Materials Database"}, "ground_state": {"method": "r²SCAN", "program": "our DFT code", "energy_above_hull_meV_per_atom": 0, "magnetic_order": "none"}, "notes_on_the_results": {"notes": ["Within 1.5 eV of the Fermi level the density of states, per eV and atom and averaged over about 0.1 eV, is highest (0.89) at the upper end of that range. Within 1.5 eV of the Fermi level it is lowest (0.31) at the lower end of that range."]}, "run_times": {"this_property": ["Our DFT code, r²SCAN single point with density of states (12 atoms, 180 k-points, 1,152-point k-mesh for the density of states): 36 s on 16 vCPUs (AMD EPYC)."]}}